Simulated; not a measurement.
{"formula": "Na6MgBr8", "space_group": "Fm-3m", "property": "band gap", "method": {"name": "HSE06, without phonons or spin–orbit coupling, but for the values that name the coupling", "program": "dft"}, "notes": ["The change that spin–orbit coupling makes to the gap is from HSE06 made self-consistent with it."], "values": {"band_gap_eV": 5.55, "gap_type": "direct", "valence_top_at": "Γ", "conduction_bottom_at": "Γ", "least_direct_gap_eV": 5.55, "band_gap_with_spin_orbit_eV": 5.36, "least_direct_gap_with_spin_orbit_eV": 5.36}, "structure": {"cell": {"a": 11.712}, "sites": [["Na", "24d", 0, 0.25, 0.25], ["Mg", "4a", 0, 0, 0], ["Br", "8c", 0.25, 0.25, 0.25], ["Br", "24e", 0.2311, 0, 0]], "relaxed_in": "r²SCAN+rVV10", "starting_structure": "a calculated one, made by putting other elements into a structure from the Materials Project or the Crystallography Open Database and relaxing it with the learned potential PET-OMat"}, "ground_state": {"method": "r²SCAN+rVV10", "program": "dft", "energy_above_hull_meV_per_atom": 4, "band_gap_eV": 5.03, "magnetic_order": "none"}, "notes_on_the_results": {"on_the_method": {"known_error": "In our tests on ten ionic halides to which it gave 4 to 6 eV, HSE06 was 1.1 to 2.6 eV narrower than the measured band gap."}}, "run_times": {"this_property": ["HSE06 single point with band energies (15 atoms, 16 k-points, bands at 2 k-points): 17 s on 16 vCPUs (Intel Xeon).", "r²SCAN+SOC single point with band energies (15 atoms, 16 k-points, with a search for the band edges over many further k-points): 7 s on 16 vCPUs (AMD EPYC).", "HSE06+SOC single point (15 atoms, 16 k-points): 41 s on 16 vCPUs (Intel Xeon).", "r²SCAN single point, 2 runs (15 atoms): 7 s (3×3×3 k-mesh) and 9 s (5×5×5 k-mesh) on 4 vCPUs (Intel Xeon).", "r²SCAN single point with band energies, 2 runs (15 atoms, 3×3×3 k-mesh): 5 s (bands at 2 k-points) and 9 s (bands at 22 k-points) on 4 vCPUs (Intel Xeon).", "Together these used 19 vCPU-minutes."]}}